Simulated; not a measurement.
{"series": "Responses to fields and strains: Wurtzites, in a cell of 48 formula units, as a film at -2% strain", "what_changes": "the host", "about": "These values are gathered from the members' own records, and the series may have further members that aren't given here. A pair of members is compared in the methods that have both. The methods disagree on it if two put it in opposite orders, each by more than any stated margin, and it's otherwise too close to tell if one is within that margin. Signs are counted likewise. A percentage is null where the mean size is within the margin. Agreement between methods doesn't show that they're right.", "quantities": [{"quantity": "the wurtzite phase's static permittivity along c", "methods_and_checks": [{"for": ["AlN"], "about": "DFT, for one domain at 0 K, from structures that the learned potential PET-MAD proposed. Each functional has its own relaxations. Against measurements, the static permittivity of stress-free cells in r²SCAN+rVV10 had errors of −35 to +15% (9 values) in AlN and its alloys."}, {"for": ["GaN"], "about": "DFT, for one domain at 0 K, from structures that the learned potential PET-MAD proposed. Each functional has its own relaxations. Against measurements, the static permittivity of stress-free cells in r²SCAN+rVV10 had errors of +0 to +1% (2 values) in GaN."}, {"for": ["ZnO"], "about": "DFT, for one domain at 0 K, from structures that the learned potential PET-MAD proposed. Each functional has its own relaxations. Against measurements, the static permittivity of stress-free cells in r²SCAN+rVV10 had errors of +12 to +18% (2 values) in ZnO and its alloys."}], "members": [{"member": "AlN", "r²SCAN+rVV10": 8.81, "r²SCAN": 8.84, "PBEsol": 9.41, "LDA": 9.16}, {"member": "GaN", "r²SCAN+rVV10": 10.3, "r²SCAN": 10.4, "PBEsol": 10.91, "LDA": 10.45}, {"member": "ZnO", "r²SCAN+rVV10": 9.11, "r²SCAN": 9.23, "PBEsol": 10.45, "LDA": 9.73}], "agreement": {"margin": 0.05, "all methods": {"on_each_member's_sign": {"agree": 3, "disagree": 0}, "on_each_pair's_order": {"agree": 3, "disagree": 0}}, "r²SCAN against r²SCAN+rVV10": {"on_each_member's_sign": {"agree": 3, "disagree": 0}, "on_each_pair's_order": {"agree": 3, "disagree": 0}, "mean_difference": 0.0833, "mean_absolute_difference_as_percent_of_the_mean_size": 0.9, "mean_absolute_difference_in_changes_between_members_as_percent_of_their_mean_size": 6.0}, "PBEsol against r²SCAN+rVV10": {"on_each_member's_sign": {"agree": 3, "disagree": 0}, "on_each_pair's_order": {"agree": 3, "disagree": 0}, "mean_difference": 0.85, "mean_absolute_difference_as_percent_of_the_mean_size": 9.0, "mean_absolute_difference_in_changes_between_members_as_percent_of_their_mean_size": 49.7}, "LDA against r²SCAN+rVV10": {"on_each_member's_sign": {"agree": 3, "disagree": 0}, "on_each_pair's_order": {"agree": 3, "disagree": 0}, "mean_difference": 0.373, "mean_absolute_difference_as_percent_of_the_mean_size": 4.0, "mean_absolute_difference_in_changes_between_members_as_percent_of_their_mean_size": 31.5}}}, {"quantity": "the wurtzite phase's e33, in C/m²", "methods_and_checks": [{"for": ["AlN"], "about": "DFT, for one domain at 0 K, from structures that the learned potential PET-MAD proposed. Each functional has its own relaxations. Against measurements, the constants e of stress-free cells in r²SCAN+rVV10 had errors of −13 to +24% (14 values) in AlN and its alloys."}, {"for": ["GaN"], "about": "DFT, for one domain at 0 K, from structures that the learned potential PET-MAD proposed. Each functional has its own relaxations. This quantity wasn't checked against measurements in GaN."}, {"for": ["ZnO"], "about": "DFT, for one domain at 0 K, from structures that the learned potential PET-MAD proposed. Each functional has its own relaxations. Against measurements, the constants e of stress-free cells in r²SCAN+rVV10 had errors of +9 to +43% (3 values) in ZnO and its alloys."}], "members": [{"member": "AlN", "r²SCAN+rVV10": 1.18, "r²SCAN": 1.13, "PBEsol": 1.24, "LDA": 1.3}, {"member": "GaN", "r²SCAN+rVV10": 0.59, "r²SCAN": 0.52, "PBEsol": 0.55, "LDA": 0.62}, {"member": "ZnO", "r²SCAN+rVV10": 1.1, "r²SCAN": 1.04, "PBEsol": 1.03, "LDA": 1.11}], "agreement": {"margin": 0.015, "all methods": {"on_each_member's_sign": {"agree": 3, "disagree": 0}, "on_each_pair's_order": {"agree": 3, "disagree": 0}}, "r²SCAN against r²SCAN+rVV10": {"on_each_member's_sign": {"agree": 3, "disagree": 0}, "on_each_pair's_order": {"agree": 3, "disagree": 0}, "mean_difference": -0.06, "mean_absolute_difference_as_percent_of_the_mean_size": 6.3, "mean_absolute_difference_in_changes_between_members_as_percent_of_their_mean_size": 3.4}, "PBEsol against r²SCAN+rVV10": {"on_each_member's_sign": {"agree": 3, "disagree": 0}, "on_each_pair's_order": {"agree": 3, "disagree": 0}, "mean_difference": -0.0167, "mean_absolute_difference_as_percent_of_the_mean_size": 5.9, "mean_absolute_difference_in_changes_between_members_as_percent_of_their_mean_size": 22.0}, "LDA against r²SCAN+rVV10": {"on_each_member's_sign": {"agree": 3, "disagree": 0}, "on_each_pair's_order": {"agree": 3, "disagree": 0}, "mean_difference": 0.0533, "mean_absolute_difference_as_percent_of_the_mean_size": 5.6, "mean_absolute_difference_in_changes_between_members_as_percent_of_their_mean_size": 18.6}}}, {"quantity": "the wurtzite phase's d33 with its plane clamped, in pm/V", "methods_and_checks": [{"for": ["AlN"], "about": "DFT, for one domain at 0 K, from structures that the learned potential PET-MAD proposed. Each functional has its own relaxations. Against measurements, the constants d of stress-free cells in r²SCAN+rVV10 had errors of −22 to +28% (9 values) in AlN and its alloys."}, {"for": ["GaN"], "about": "DFT, for one domain at 0 K, from structures that the learned potential PET-MAD proposed. Each functional has its own relaxations. This quantity wasn't checked against measurements in GaN."}, {"for": ["ZnO"], "about": "DFT, for one domain at 0 K, from structures that the learned potential PET-MAD proposed. Each functional has its own relaxations. Against measurements, the constants d of stress-free cells in r²SCAN+rVV10 had errors of +71 to +122% (2 values) in ZnO and its alloys."}], "members": [{"member": "AlN", "r²SCAN+rVV10": 2.65, "r²SCAN": 2.56, "PBEsol": 3.0, "LDA": 3.0}, {"member": "GaN", "r²SCAN+rVV10": 1.31, "r²SCAN": 1.17, "PBEsol": 1.29, "LDA": 1.35}, {"member": "ZnO", "r²SCAN+rVV10": 4.12, "r²SCAN": 3.96, "PBEsol": 4.02, "LDA": 3.91}], "agreement": {"margin": 0.05, "all methods": {"on_each_member's_sign": {"agree": 3, "disagree": 0}, "on_each_pair's_order": {"agree": 3, "disagree": 0}}, "r²SCAN against r²SCAN+rVV10": {"on_each_member's_sign": {"agree": 3, "disagree": 0}, "on_each_pair's_order": {"agree": 3, "disagree": 0}, "mean_difference": -0.13, "mean_absolute_difference_as_percent_of_the_mean_size": 4.8, "mean_absolute_difference_in_changes_between_members_as_percent_of_their_mean_size": 2.5}, "PBEsol against r²SCAN+rVV10": {"on_each_member's_sign": {"agree": 3, "disagree": 0}, "on_each_pair's_order": {"agree": 3, "disagree": 0}, "mean_difference": 0.0767, "mean_absolute_difference_as_percent_of_the_mean_size": 5.8, "mean_absolute_difference_in_changes_between_members_as_percent_of_their_mean_size": 16.0}, "LDA against r²SCAN+rVV10": {"on_each_member's_sign": {"agree": 3, "disagree": 0}, "on_each_pair's_order": {"agree": 3, "disagree": 0}, "mean_difference": 0.06, "mean_absolute_difference_as_percent_of_the_mean_size": 7.4, "mean_absolute_difference_in_changes_between_members_as_percent_of_their_mean_size": 19.9}}}, {"quantity": "the wurtzite phase's thickness coupling kt², in %", "methods_and_checks": [{"for": ["AlN"], "about": "DFT, for one domain at 0 K, from structures that the learned potential PET-MAD proposed. Each functional has its own relaxations. Against measurements, the coupling of stress-free cells in r²SCAN+rVV10 had errors of −4 to +94% (7 values) in AlN and its alloys."}, {"for": ["GaN"], "about": "DFT, for one domain at 0 K, from structures that the learned potential PET-MAD proposed. Each functional has its own relaxations. This quantity wasn't checked against measurements in GaN."}, {"for": ["ZnO"], "about": "DFT, for one domain at 0 K, from structures that the learned potential PET-MAD proposed. Each functional has its own relaxations. This quantity wasn't checked against measurements in ZnO."}], "members": [{"member": "AlN", "r²SCAN+rVV10": 3.9, "r²SCAN": 3.6, "PBEsol": 4.3, "LDA": 4.6}, {"member": "GaN", "r²SCAN+rVV10": 0.8, "r²SCAN": 0.7, "PBEsol": 0.7, "LDA": 0.9}, {"member": "ZnO", "r²SCAN+rVV10": 5.3, "r²SCAN": 4.8, "PBEsol": 4.3, "LDA": 4.8}], "agreement": {"margin": 0.15, "all methods": {"on_each_member's_sign": {"agree": 3, "disagree": 0}, "on_each_pair's_order": {"agree": 2, "disagree": 0, "too_close_to_tell": 1}}, "r²SCAN against r²SCAN+rVV10": {"on_each_member's_sign": {"agree": 3, "disagree": 0}, "on_each_pair's_order": {"agree": 3, "disagree": 0}, "mean_difference": -0.3, "mean_absolute_difference_as_percent_of_the_mean_size": 9.0, "mean_absolute_difference_in_changes_between_members_as_percent_of_their_mean_size": 8.9}, "PBEsol against r²SCAN+rVV10": {"on_each_member's_sign": {"agree": 3, "disagree": 0}, "on_each_pair's_order": {"agree": 2, "disagree": 0, "too_close_to_tell": 1}, "mean_difference": -0.233, "mean_absolute_difference_as_percent_of_the_mean_size": 15.0, "mean_absolute_difference_in_changes_between_members_as_percent_of_their_mean_size": 31.1}, "LDA against r²SCAN+rVV10": {"on_each_member's_sign": {"agree": 3, "disagree": 0}, "on_each_pair's_order": {"agree": 3, "disagree": 0}, "mean_difference": 0.1, "mean_absolute_difference_as_percent_of_the_mean_size": 13.0, "mean_absolute_difference_in_changes_between_members_as_percent_of_their_mean_size": 26.7}}}, {"quantity": "the wurtzite phase's C33, in GPa", "methods_and_checks": [{"for": ["AlN"], "about": "DFT, for one domain at 0 K, from structures that the learned potential PET-MAD proposed. Each functional has its own relaxations. Against measurements, the stiffness of stress-free cells in r²SCAN+rVV10 had errors of −16 to +14% (19 values) in AlN and its alloys."}, {"for": ["GaN"], "about": "DFT, for one domain at 0 K, from structures that the learned potential PET-MAD proposed. Each functional has its own relaxations. Against measurements, the stiffness of stress-free cells in r²SCAN+rVV10 had errors of −2 to +5% (5 values) in GaN."}, {"for": ["ZnO"], "about": "DFT, for one domain at 0 K, from structures that the learned potential PET-MAD proposed. Each functional has its own relaxations. Against measurements, the stiffness of stress-free cells in r²SCAN+rVV10 had errors of −19 to +14% (5 values) in ZnO and its alloys."}], "members": [{"member": "AlN", "r²SCAN+rVV10": 444.0, "r²SCAN": 443.0, "PBEsol": 412.0, "LDA": 432.0}, {"member": "GaN", "r²SCAN+rVV10": 449.0, "r²SCAN": 443.0, "PBEsol": 425.0, "LDA": 455.0}, {"member": "ZnO", "r²SCAN+rVV10": 267.0, "r²SCAN": 263.0, "PBEsol": 257.0, "LDA": 283.0}], "agreement": {"margin": 1.5, "all methods": {"on_each_member's_sign": {"agree": 3, "disagree": 0}, "on_each_pair's_order": {"agree": 2, "disagree": 0, "too_close_to_tell": 1}}, "r²SCAN against r²SCAN+rVV10": {"on_each_member's_sign": {"agree": 3, "disagree": 0}, "on_each_pair's_order": {"agree": 2, "disagree": 0, "too_close_to_tell": 1}, "mean_difference": -3.67, "mean_absolute_difference_as_percent_of_the_mean_size": 0.9, "mean_absolute_difference_in_changes_between_members_as_percent_of_their_mean_size": 2.7}, "PBEsol against r²SCAN+rVV10": {"on_each_member's_sign": {"agree": 3, "disagree": 0}, "on_each_pair's_order": {"agree": 3, "disagree": 0}, "mean_difference": -22.0, "mean_absolute_difference_as_percent_of_the_mean_size": 5.7, "mean_absolute_difference_in_changes_between_members_as_percent_of_their_mean_size": 12.1}, "LDA against r²SCAN+rVV10": {"on_each_member's_sign": {"agree": 3, "disagree": 0}, "on_each_pair's_order": {"agree": 3, "disagree": 0}, "mean_difference": 3.33, "mean_absolute_difference_as_percent_of_the_mean_size": 2.9, "mean_absolute_difference_in_changes_between_members_as_percent_of_their_mean_size": 15.4}}}]}